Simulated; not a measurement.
{"formula": "KFe3(CO3)4", "space_group": "C2", "property": "magnetic ground state among collinear orders", "method": {"name": "r²SCAN+U (U = 2.5 eV on Fe)", "program": "dft", "known_error": "On oxides and halides with a U in our tests, it told rightly whether a magnet has a net moment or is an antiferromagnet in 158 of 184, missed measured ordered moments by 0.3 μB on average, and gave an order to 10 of 11 that really have none. Its competing phases and elements may have used any of our builds. Put on one zero, their energies agreed within 0.13 meV per atom in nine of ten, but about one magnetic run in fifty ended in another state."}, "notes": ["The moments are spins alone, and a site's is that within a sphere whose radius is about 0.4 of its atom's shortest bond.", "A label such as Fe1 counts that element's sites, in the structure's order.", "In our tests on oxides, the gap in r²SCAN with a U missed measured ones by 0.5 eV on average, and was about as often too wide as too narrow.", "With a U, an order of the d orbitals can distort a crystal far more than it really does."], "caution": "Some of these results are doubtful; see the notes after them.", "structure": {"cell": {"a": 7.867, "b": 9.451, "c": 6.182, "beta": 109.65}, "sites": [["K", "2a", 0, 0, 0], ["Fe", "2a", 0, 0.4395, 0], ["Fe", "4c", 0.2272, 0.7556, 0.5428], ["C", "2b", 0, 0.0239, 0.5], ["C", "2b", 0, 0.478, 0.5], ["C", "4c", 0.2231, 0.7134, 0.0449], ["O", "2b", 0, 0.6111, 0.5], ["O", "2b", 0, 0.8851, 0.5], ["O", "4c", 0.0515, 0.407, 0.352], ["O", "4c", 0.1104, 0.0864, 0.4234], ["O", "4c", 0.1848, 0.5807, 0.0069], ["O", "4c", 0.1872, 0.7833, 0.1954], ["O", "4c", 0.1932, 0.274, 0.0824]], "relaxed_in": "r²SCAN+U (U = 2.5 eV on Fe)", "starting_structure": "a calculated one from the Alexandria database"}, "values": {"magnetic_order": "antiferromagnetic", "kind_of_order_is_decided_in_this_method": true, "net_moment_μB_per_formula_unit": 0.0, "site_moments_μB": {"Fe1": [4.0, -4.0], "Fe2": [3.43, -3.43], "O3": [0.03, -0.03], "O5": [0.07, -0.07]}, "list_of_orders": [{"order": "spins opposed in none of the Fe1–Fe2 pairs at 3.38 Å, all of the Fe2–Fe2 pairs at 3.42 Å and none of the Fe1–Fe2 pairs at 4.41 Å", "energy_meV_per_magnetic_atom": -7.1}, {"order": "spins opposed in all of the Fe1–Fe2 pairs at 3.38 Å, none of the Fe2–Fe2 pairs at 3.42 Å and none of the Fe1–Fe2 pairs at 4.41 Å", "energy_meV_per_magnetic_atom": -6.9}, {"order": "the ground state's order (spins opposed in all of the Fe1–Fe2 pairs at 3.38 Å, all of the Fe2–Fe2 pairs at 3.42 Å and all of the Fe1–Fe2 pairs at 4.41 Å)", "energy_meV_per_magnetic_atom": -6.7}, {"order": "parallel spins", "energy_meV_per_magnetic_atom": 0}]}, "ground_state": {"method": "r²SCAN+U", "program": "dft", "energy_above_hull_meV_per_atom": 35}, "notes_on_the_results": {"notes": ["By their coarse meshes of k-points, the list's energies can be several meV off.", "The crystal's relaxation began in space group R32 with 20 atoms in the primitive cell, and didn't keep that symmetry.", "Spins are opposed in all of the Fe1–Fe2 pairs at 3.40 Å and in all of the Fe2–Fe2 pairs at 3.43 Å.", "This is the lowest state found from 11 collinear starts. The list's distances and energies, per Fe, are from rougher runs with fewer k-points, on the structure relaxed from parallel spins. With the two compared states relaxed and with the full k-points, this state lies 7.8 meV per Fe below parallel spins. The order that is lowest in the list has no final run to set against this one, so the pattern of the opposed spins is in doubt. The list leaves out further states, from −4.9 up.", "The electrons with a U may settle in several states, and this is the lowest that a search found in this cell. The orbitals with a U have less symmetry than the starting structure, and the atoms were free to follow. A run that starts from free atoms' orbitals, with high parallel spins, ends instead in a metal. That lies 3 meV per atom above the lowest state that a search of the orbitals finds, with both on a starting guess that a learned potential had relaxed and DFT hadn't."]}}